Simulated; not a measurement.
{"formula": "Ba5CrN5", "space_group": "C2/m", "property": "relaxed structure and formation energy", "method": {"name": "r²SCAN+rVV10", "program": "dft", "known_error": "On compounds with a large volume per atom in our tests, it missed measured formation enthalpies by 0.06 eV per atom and volumes by 1.7% on average. Its competing phases and elements may have used any of our builds. Put on one zero, their energies agreed within 0.13 meV per atom in nine of ten, but about one magnetic run in fifty ended in another state."}, "notes": ["A learned potential took the relaxation's first steps, and DFT finished it. No distortion of lower symmetry was looked for, except any that an order of spins or orbitals brings, so the crystal may be unstable against one.", "The hull is built from a list of measured and predicted phases of these elements, in the same method. Most of those were relaxed by a learned potential and then loosely by DFT, which in a few left the potential's cell as it was.", "In our tests the cohesive energies of 22 transition metals missed by 0.4 eV per atom on average, and a compound carries its elements' errors in proportion.", "A label such as Ba1 counts that element's sites, in the structure's order.", "The formation energy is relative to bcc Ba, antiferromagnetic bcc Cr and N₂ molecules.", "Our list of phases has no other structure of this formula, so none was compared."], "caution": "Some of these results are doubtful; see the notes after them.", "structure": {"cell": {"a": 10.524, "b": 11.676, "c": 9.368, "beta": 111.1}, "sites": [["Ba", "4i", 0.0758, 0, 0.2019], ["Ba", "4i", 0.3363, 0, 0.0065], ["Ba", "4i", 0.3873, 0, 0.6157], ["Ba", "8j", 0.1705, 0.2647, 0.7562], ["Cr", "4g", 0, 0.2424, 0], ["N", "4i", 0.3496, 0, 0.3111], ["N", "8j", 0.0589, 0.3281, 0.1622], ["N", "8j", 0.1299, 0.1535, 0.9922]], "relaxed_in": "r²SCAN+rVV10", "before_relaxation": {"source": "a calculated one from the Materials Project", "space_group": "C2/m", "cell": {"a": 10.628, "b": 11.819, "c": 9.485, "beta": 110.88}, "sites": [["Ba", "4i", 0.0748, 0, 0.2014], ["Ba", "4i", 0.3363, 0, 0.0072], ["Ba", "4i", 0.3885, 0, 0.6167], ["Ba", "8j", 0.1714, 0.2652, 0.7571], ["Cr", "4g", 0, 0.2424, 0], ["N", "4i", 0.349, 0, 0.3118], ["N", "8j", 0.0583, 0.3281, 0.1604], ["N", "8j", 0.1289, 0.1538, 0.9918]]}}, "values": {"formation_energy_eV_per_atom": -0.987, "energy_above_hull_meV_per_atom": 0, "cohesive_energy_eV_per_atom": 4.52, "band_gap_eV": 0.21, "gap_is_direct": false, "least_direct_gap_eV": 0.38, "density_g_per_cm3": 5.0, "volume_Å3_per_atom": 24.41, "magnetic_order": "none", "dimensions_of_bonding": 3, "is_polar": false, "nearest_neighbours_Å": {"Cr–N": 1.74, "Ba–N": 2.6}, "neighbours": {"Ba1": "5 N (1 at 2.69, 2 at 2.86 and 2 at 2.89 Å)", "Ba2": "7 N at 2.78 to 3.03 Å", "Ba3": "4 N (1 at 2.60, 1 at 2.74 and 2 at 2.80 Å) [BaN₄, all to one side, with angles of 84, 91, 92 and 134°]", "Ba4": "5 N at 2.70 to 2.88 Å", "Cr": "4 N at 1.74 Å [CrN₄ tetrahedron]", "N1": "6 Ba at 2.60 to 2.81 Å", "N2 and N3": "1 Cr at 1.74 Å and 5 Ba at 2.70 to 3.03 Å"}, "shortest_distances_of_other_pairs_Å": {"Ba–Cr": 3.34, "Ba–Ba": 3.49}, "lowest_mixture_of_other_formulas": [{"formula": "Ba3CrN4", "space_group": "Pbca", "share_of_atoms": 0.727, "formation_energy_eV_per_atom": -1.098, "structure_is_by_analogy": true}, {"formula": "Ba2N", "space_group": "R-3m", "share_of_atoms": 0.273, "formation_energy_eV_per_atom": -0.637, "structure_is_from": "the Materials Project"}], "energy_above_that_mixture_meV_per_atom": -14}, "notes_on_the_results": {"notes": ["With a gap as narrow as this crystal's, r²SCAN+rVV10 can put the wrong valley lowest, as it does in Ge.", "Through its 4 to 7 N, each Ba shares faces with 1 to 5 Ba, edges with 3 to 4 Ba and 0 to 2 Cr, and corners with 5 to 10 Ba and 0 to 2 Cr. Through its 4 N, Cr shares edges with 8 Ba, and corners with 4 Ba.", "The relaxed crystal is itself among the listed phases, one from the Materials Project, and the Materials Project or the COD lists a sample in its space group.", "No lower state came from starting with parallel or opposed spins.", "The band gap is indirect, from the zone-boundary point k = (0.5, 0.5, −0.5) to a point near k = (0, 0.76, 0). The least direct gap lies at a point near k = (0.05, 0.8, −0.05). Here k is in the reciprocal axes of the conventional cell.", "In r²SCAN+rVV10, a gap as narrow as this crystal's is often half the real one, or less."]}, "run_times": {"relaxation_and_ground_state": ["The learned potential PET-OMat, first guess at the structure, which DFT may not use (22 atoms): 9 s on 4 vCPUs (Intel Xeon).", "r²SCAN+rVV10 single point, 13 runs: from 8 s (22 atoms, 45 k-points, light settings) to 1.7 min (44 atoms, 48 k-points, spin-polarised, light settings) on 16 vCPUs (AMD EPYC), summing to 6.8 min.", "r²SCAN+rVV10 relaxation (22 atoms, 45 k-points, 5 steps): 20 s on 16 vCPUs (AMD EPYC).", "r²SCAN+rVV10 single point with band energies, 3 runs (22 atoms, 45 k-points): from 11 s (bands at 32 k-points) to 26 s (bands at 107 k-points) on 16 vCPUs (AMD EPYC), summing to 51 s.", "Together these used 2.2 vCPU-hours."]}}